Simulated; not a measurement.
{"formula": "BaSrCu2Se2F2", "space_group": "P4mm", "property": "point defect", "of": {"defect": "Tm on Sr's site"}, "method": {"name": "r²SCAN supercell at one k-point, searched from several starting structures in PBEsol, relaxed in VASP, given its energies by single points in our DFT code, corrected for its size, and set against HSE06's band edges, with the 4f electrons of Tm held in the core, as many as Tm³⁺ has", "program": "VASP 6.6.1 for the supercells' structures, with our DFT code for their energies, our DFT code for the band edges and the permittivity, and pydefect 0.10.1 for the correction", "known_error": "This sort of defect wasn't checked systematically, but donors' levels deeper than 0.1 eV were 0.4 eV from measured ones on average, and anion vacancies' 0.6 eV; any level at which the 4f shell of Tm gains or loses an electron is missing, and so is any charge that needs one; formation energies were 0.5 eV off for Schottky and Frenkel pairs, nearly all in halides, and a like calculation of neutral oxygen vacancies was 0.8 eV off. All those tests but the oxygen vacancies' had VASP's energies for the supercells, and not our DFT code's. The cells weren't relaxed again in our DFT code, which would usually change the energies only slightly."}, "notes": ["Charges from +1 to −1 were calculated, in a supercell of 64 atoms whose images lie 11.7 Å apart. There, at one mean-value k-point, away from Γ, VASP relaxed eight defect structures with PBEsol, and then, with r²SCAN, the best at each charge that the defect held. A relaxation stops, often at its first step in the second functional, once it is predicted to gain under 4 meV more in the first or 8 meV in the second, and that gain is counted. One that runs out of steps may have up to 50 meV left. The size correction (after Kumagai and Oba) uses a static permittivity of 11.9 to 13.1 by axis.", "F₂ is taken as no richer than at 1000 K and 1 bar, and all else is at 0 K.", "This Tm has its usual valence at a charge of +1, so at −1 the last electrons may be trapped on the host's atoms beside it. Only the nearest neighbours are listed, so longer bonds may be left out. HSE06 often makes so wide a gap too narrow, by a few tenths of an eV or, in the widest, by over 2 eV, so levels may lie further from one edge or both than is given, and one just inside the true gap may be missed. The edges' error also passes into the formation energies of charged states, and of those with a shallow or localised carrier.", "The remaining notes are on the crystal's structure and ground state.", "r²SCAN puts Cu's and Ag's filled d levels too high, so such a compound's gap is typically 0.6 to 1.1 eV too narrow, and can close."], "caution": "Some of these results are doubtful; see the notes after them.", "structure": {"cell": {"a": 4.134, "c": 9.022}, "sites": [["Ba", "1a", 0, 0, 0], ["Sr", "1b", 0.5, 0.5, 0.3323], ["Cu", "2c", 0.5, 0, 0.659], ["Se", "1a", 0, 0, 0.501], ["Se", "1b", 0.5, 0.5, 0.8199], ["F", "2c", 0.5, 0, 0.1803]], "relaxed_in": "r²SCAN", "starting_structure": "a calculated one from the Open Quantum Materials Database"}, "values": {"host_band_gap_eV": 2.53, "stable_charges": null, "transition_levels": [{"charges": "+1/0", "above_valence_band_eV": null, "below_conduction_band_eV": null}], "formation_energy_with_fermi_level_at_valence_band_top_eV": {"+1": 0.71, "0": null}, "formation_energy_with_fermi_level_in_mid_gap_eV": 1.98, "growth_for_these_energies": {"favours_the_defect": "most", "chemical_potentials_from_elements_at_0_K_eV": {"Tm": -5.7, "Sr": -4.32}, "in_equilibrium_with": ["the phases into which the crystal would decompose, in its place", "elemental Cu", "solid BaCuSeF from the Materials Project", "solid SrCuSeF from the Materials Project", "solid BaSe from the Materials Project", "solid Cu₃Se₂ from the Materials Project", "solid Sr₄Tm₃F₁₇ (structure by analogy)"]}}, "ground_state": {"method": "r²SCAN", "program": "our DFT code", "energy_above_hull_meV_per_atom": 6, "magnetic_order": "none"}, "notes_on_the_results": {"notes": ["Aligned by the mean electrostatic potential, HSE06's valence-band top lies 0.63 eV below r²SCAN's, and its conduction-band bottom 0.09 eV above r²SCAN's, whose gap is 1.80 eV with the supercell's settings. Unless it is said below, a deep level stays put while those edges move, so its depth changes by that edge's shift.", "The formation energies and levels are from single points in our DFT code with r²SCAN, at the same k-point, on the structures that VASP relaxed: the perfect cell's and the defect's at charges of +1, 0 and −1. The elements' energies are our DFT code's too, as the chemical potentials are. The structures, the spins, the orbitals that decide which states count and the trapped electron's binding are VASP's. So are r²SCAN's own gap and band edges above. Our DFT code holds the 4f electrons of Tm in the core too, with an f projector that was set by agreement with VASP.", "The level (+1/0) isn't settled: at a charge of 0, the search for a trapped electron found only one that has at most a quarter of its orbital on any one atom, and whose depth this method can't give. Such a carrier can still be a small polaron that one atom shares with its neighbours. By r²SCAN or r²SCAN+rVV10, with the self-interaction taken out, most that we examined had over two thirds of their orbital on seven atoms. Whatever that state's energy, the charges +1 and −1 cross 1.89 eV above the valence-band top and 0.63 eV below the conduction-band bottom, so the donor level is at least that deep.", "At a charge of +1, it has 4 F at 2.18 Å and 4 Se at 3.24 Å, where Sr had 4 F at 2.48 Å and 4 Se at 3.30 Å. At a charge of −1, it has 4 F at 2.16 Å, where Sr had 4 F at 2.48 Å and 4 Se at 3.30 Å (of which 4 Se are now 3.65 to 3.68 Å away), and lies 0.4 Å off the site, and 2 Cu atoms have moved 1.2 Å towards the defect's site.", "The competing phases have Tm only as trivalent, so a real phase with another valence could raise the defect's least cost. These energies put the crystal 6 meV per atom above its competing phases of other formulas, which is within the functional's error, so it is taken as level with them, which narrows the chemical potentials' range or fixes them.", "The 4f electrons of Tm are held in the core, so any band edge, level or trapping that they would bring is left out. At a charge of −1 the extra electrons spread widely from each of the search's usual starting structures that settled in PBEsol, whose conduction band lies too low. So two distorted starting structures were relaxed again at a k-point where that band lies 0.39 eV higher. The lowest structure that kept those electrons localised was relaxed in r²SCAN at the usual k-point, and kept them there too.", "These further numbers aren't settled. A state at a charge of 0 isn't counted, since a carrier might trap itself more deeply. If it is counted, then by r²SCAN's own states, at +1, 0 and −1, (+1/0) lies 0.74 eV below the conduction-band bottom, and (0/−1) lies 0.52 eV below the conduction-band bottom. At a charge of 0 the search for a trapped electron found one that is bound by 0.93 eV, but only 24% of it lies on its leading atom. The distortion that traps the electron costs 0.58 eV, so that its light would peak at 1.02 eV.", "Whether a charge more negative than 0 is stable isn't known, since that turns on an energy that this method can't give.", "These numbers aren't settled, and are only for information. The charges that came out stable are +1 and −1. With the Fermi level at the valence-band top, the formation energy came out at 3.21 eV or less at a charge of 0 and 4.50 eV at −1. A bound isn't a run's energy, but that of the next charge with a weakly bound carrier added. Counted from the valence-band top, the runs put the level (+1/−1) at 1.89 eV."]}, "run_times": {"this_property": ["Our DFT code, r²SCAN single point (8 atoms, 64 k-points): 7 s on 4 vCPUs (Intel Xeon).", "Our DFT code, HSE06 single point (8 atoms, 64 k-points): 15 s on 16 vCPUs (AMD EPYC).", "Our DFT code, r²SCAN single point with band energies (8 atoms, 128 k-points, bands at 4 k-points): 12 s on 4 vCPUs (Intel Xeon).", "Our DFT code, r²SCAN DFPT Γ-point phonons, permittivity and Born charges with their ground state (8 atoms, 100 k-points, further k-points of its own for the field's response): 36 s on 16 vCPUs (AMD EPYC).", "pydefect, finite-size charge corrections, 12 runs: 1 to 4 s each on 4 vCPUs, summing to 27 s.", "Our DFT code, r²SCAN single point, 3 runs (64 atoms, 1 k-point): from 37 s (charged cell) to 61 s (spin-polarised) on 16 vCPUs (Intel Xeon), summing to 2.4 min.", "Our DFT code, r²SCAN single point (64 atoms, 1 k-point): 1.8 min on 4 vCPUs (Intel Xeon).", "Its runs, timed or not, include those on the perfect crystal, and any on an element, but not those behind its hull of competing phases."]}}